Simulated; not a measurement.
{"title": "The resistivity that dilute O adds to Pd2Al3", "method": "Plane-wave PAW DFT in our DFT code, at 570 eV with a Fermi–Dirac smearing of 0.1 eV. In a small cell of 90 sites, r²SCAN relaxed each defect from one or more shaken starts with no symmetry, and the lowest end was searched for lower electronic and magnetic states in each functional but LAK, which is run without spin, and only where r²SCAN finds no moment. A moment that gains under 0.01 eV is dropped. That form, and up to two within 0.2 eV of it, were then relaxed with their symmetry held in a large cell of 180 sites at the crystal's own lattice, which chose between them. The resistivity is that of a lone defect in the infinite metal, to all orders in the large cell's self-consistent potential (on 3×3×3 k-points), and is averaged over its equivalent sites and orientations. One at.% is one defect for each 100 of the crystal's atoms. Between the sites, a separate search in that small cell began from the host's own relaxed interstitials, with the guest in the place of a neighbouring host atom. Up to five of its lowest new ends were further starts, and were ranked in the large cell too. One is taken if it's lower by about 0.02 eV or more. At the Al site 1a and the Al site 2d, a separate search in that small cell began with the guest in holes beside the empty site, or in the place of an unlike neighbour that had moved onto it. A few of its lowest new ends were further starts, and were ranked in the large cell too. One is taken if it's lower by about 0.02 eV or more. At the Al site 1a and the Al site 2d, a lower form of another sort, with the guest well off that site or a host atom off its own, is given separately, as a pair. Its gain is from the final runs, while the energies of the next lowest ends are the relaxations', so the two can differ. PBEsol, RPBE and LAK take the same structure, scaled to their own volume of the crystal. It's the cold, dilute limit, with no phonons, clusters or Kondo effect, and with no spin–orbit coupling unless that is named.", "our tests": "In our r²SCAN tests on about ten symmetric defects in six good metals, a denser mesh or a smearing of 0.04 eV changed the resistivity by at most 2%, and a cell of half the size by at most 4% (or 5% for one very weak scatterer). On 28 impurities' places, about twice as many fresh starts of the same kinds found nothing lower by more than about 0.01 eV, but other kinds of start often did. The functionals' spread is no bound on the error. Every guest between the sites also had a separate search, which began with it in a host atom's place. That found a lower form for about one in twelve, all in compounds, and their records give that form or tell of it. About half of all the guests between the sites also had a wider search in VASP, which led to a form lower than ours for about 4% of them, so some of the rest probably have one too. Where H, B, C, N, O, F, P, S, Cl or Ar stands for a host atom, it was also searched from farther off that site. That found a lower form or pair at about one site in five, as their records say. Other guests had that search only in a few roomy hosts. About 600 of the searched sites also had a wider search in VASP, which led to a still lower form or pair at about 4% of them, so some of the rest probably have one too.", "lab check": "This method passed its lab check on elemental metals. The main method differed from the measured residual resistivities of 67 solutes and vacancies, in 12 elemental metals, by 30% on average, where our limit for passing is 35%. The 6 vacancies were off by a factor of 1.6 on average (5 too high), and the 12 solutes in cobalt by a factor of 1.6 on average (11 too low). The worst was a magnetic solute, too low by a factor of 4.9 in r²SCAN, but within a quarter in three other functionals. The main method differed from 6 less certain values, among them Ru's only two, by a factor of 2.3 on average. We found no measurement for Rh, Ir or a compound.", "host": {"formula": "Pd2Al3", "structure": "D513", "space group": "P-3m1 (164)", "a, b and c in r²SCAN, Å": [4.218, 4.218, 5.163]}, "defects": [{"defect": "O as an extra atom that has pushed Pd off its site", "the added resistivity in the dilute limit, in µΩ·cm per at.%, as a mean over directions": {"r²SCAN": 28.6, "PBEsol": 27.9, "RPBE": 27.3, "LAK": 28.7}, "the methods' range, as % of their mean": 5, "that resistivity along each axis, in r²SCAN": {"a": 24.8, "c": 36.1}, "that resistivity from the small cell, in r²SCAN": {"relaxed": 28.8}, "the relaxed defect, in r²SCAN": {"nearest atoms' distances from it, Å (and those of their sites in the perfect crystal)": ["1 Al at 1.80 (1.88)", "1 Al at 1.84 (1.71)", "1 Al at 1.87 (2.36)"], "largest move of a host atom, Å": 3.06, "its distance from the nearest site, which is Pd's, Å": 1.37, "host atoms that moved over 1 Å": ["Pd by 3.06 Å, to 2.51 Å from the nearest site, which is Al's"], "swelling of the crystal at a fixed number of sites, Å³, from the stress": 3.2, "Bader charge, e": -1.81, "host atoms' median Bader charges, e": {"Pd": -2.72}}, "search": {"starts": 9, "of which ended in this form": 1, "next lowest ends, in r²SCAN": [{"eV higher, in the large cell": 0.05, "nearest atoms": {"Al": 4}, "shortest distance, Å": 1.86}, {"eV higher, in the large cell": 0.79, "nearest atoms": {"Al": 2}, "shortest distance, Å": 1.74}, {"eV higher, in the small cell": 1.06, "nearest atoms": {"Al": 3, "Pd": 1}, "shortest distance, Å": 1.84}]}, "doubts": ["Some of these results are doubtful; see the notes after them."], "notes_on_the_results": {"doubts": ["A host atom has moved 3.06 Å from its site, so the method is less reliable for it."]}}, {"defect": "O beside a vacancy on the Al site 1a", "the added resistivity in the dilute limit, in µΩ·cm per at.%, as a mean over directions": {"r²SCAN": 33.5, "PBEsol": 31.6, "RPBE": 31.8, "LAK": 35.1}, "the methods' range, as % of their mean": 11, "that resistivity along each axis, in r²SCAN": {"a": 27.6, "c": 45.4}, "that resistivity from the small cell, in r²SCAN": {"relaxed": 33.0, "with the host's atoms left on their sites": 30.5}, "the relaxed defect, in r²SCAN": {"nearest atoms' distances from it, Å (and those of their sites in the perfect crystal)": ["1 Al at 1.82 (1.69)", "2 Al at 1.90 (2.13)", "1 Pd at 2.14 (1.80)"], "largest move of a host atom, Å": 0.34, "distance from the site's middle, Å": 2.47, "swelling of the crystal at a fixed number of sites, Å³, from the stress": 2.8, "Bader charge, e": -1.72, "host atoms' median Bader charges, e": {"Pd": -2.7}}, "search": {"starts": 8, "of which ended in this form": 2, "next lowest ends, in r²SCAN": [{"eV higher, in the small cell": 0.9, "nearest atoms": {"Al": 1}, "shortest distance, Å": 1.76}, {"eV higher, in the small cell": 0.98, "nearest atoms": {"Al": 1}, "shortest distance, Å": 1.76}]}, "doubts": ["Some of these results are doubtful; see the notes after them."], "notes_on_the_results": {"doubts": ["In r²SCAN it's only metastable, since the same atoms are 0.47 eV lower as a pair: O at a vacancy of Pd, near Pd on the Al site 1a."]}}, {"defect": "O beside a vacancy on the Al site 2d", "the added resistivity in the dilute limit, in µΩ·cm per at.%, as a mean over directions": {"r²SCAN": 27.1, "PBEsol": 26.1, "RPBE": 26.1, "LAK": 27.9}, "the methods' range, as % of their mean": 7, "that resistivity along each axis, in r²SCAN": {"a": 22.6, "c": 36.1}, "that resistivity from the small cell, in r²SCAN": {"relaxed": 26.8, "with the host's atoms left on their sites": 31.6}, "the relaxed defect, in r²SCAN": {"nearest atoms' distances from it, Å (and those of their sites in the perfect crystal)": ["2 Al at 1.87 (2.13)", "1 Al at 1.93 (2.07)", "1 Pd at 2.18 (1.83)"], "largest move of a host atom, Å": 0.35, "distance from the site's middle, Å": 2.11, "swelling of the crystal at a fixed number of sites, Å³, from the stress": 2.7, "Bader charge, e": -1.68, "host atoms' median Bader charges, e": {"Pd": -2.7}}, "search": {"starts": 10, "of which ended in this form": 1, "next lowest ends, in r²SCAN": [{"eV higher, in the small cell": 0.22, "nearest atoms": {"Al": 4, "Pd": 1}, "shortest distance, Å": 1.94}, {"eV higher, in the large cell": 0.23, "nearest atoms": {"Al": 3, "Pd": 1}, "shortest distance, Å": 1.89}, {"eV higher, in the small cell": 0.35, "nearest atoms": {"Al": 2}, "shortest distance, Å": 1.79}]}, "doubts": ["Some of these results are doubtful; see the notes after them."], "notes_on_the_results": {"doubts": ["In r²SCAN it's only metastable, since the same atoms are 0.56 eV lower as a pair: O at a vacancy of Pd, near Pd on the Al site 2d."]}}, {"defect": "O bound to a vacancy on the Pd site", "the added resistivity in the dilute limit, in µΩ·cm per at.%, as a mean over directions": {"r²SCAN": 21.6, "PBEsol": 21.4, "RPBE": 21.2, "LAK": 21.6}, "the methods' range, as % of their mean": 2, "that resistivity along each axis, in r²SCAN": {"a": 18.9, "c": 27.2}, "that resistivity from the small cell, in r²SCAN": {"relaxed": 21.6, "with the host's atoms left on their sites": 24.1}, "the relaxed defect, in r²SCAN": {"nearest atoms' distances from it, Å (and those of their sites in the perfect crystal)": ["1 Al at 1.78 (1.58)", "2 Al at 1.90 (2.19)"], "largest move of a host atom, Å": 0.31, "distance from the site's middle, Å": 1.25, "swelling of the crystal at a fixed number of sites, Å³, from the stress": -1.1, "Bader charge, e": -1.83, "host atoms' median Bader charges, e": {"Pd": -2.71}}, "search": {"starts": 7, "of which ended in this form": 2, "next lowest ends, in r²SCAN": [{"eV higher, in the large cell": 0.04, "nearest atoms": {"Al": 3}, "shortest distance, Å": 1.8}, {"eV higher, in the large cell": 0.1, "nearest atoms": {"Al": 4}, "shortest distance, Å": 1.84}]}}], "lower pairs": [{"defect": "O at a vacancy of Pd, near Pd on the Al site 1a", "the added resistivity in the dilute limit, in µΩ·cm per at.%, as a mean over directions": {"r²SCAN": 37.1, "PBEsol": 35.4, "RPBE": 34.9, "LAK": 38.2}, "the methods' range, as % of their mean": 9, "its energy less that of O beside a vacancy on the Al site 1a, which has the same atoms, eV": {"r²SCAN": -0.47, "PBEsol": -0.47, "RPBE": -0.44}, "that resistivity along each axis, in r²SCAN": {"a": 30.4, "c": 50.6}, "that resistivity from the small cell, in r²SCAN": {"relaxed": 36.9}, "the relaxed defect, in r²SCAN": {"nearest atoms' distances from it, Å (and those of their sites in the perfect crystal)": ["1 Al at 1.80 (1.83)", "1 Al at 1.84 (1.71)", "1 Al at 1.88 (2.41)"], "largest move of a host atom, Å": 2.14, "distance from the site's middle, Å": 3.76, "its distance from the nearest site, which is Pd's, Å": 1.39, "host atoms that moved over 1 Å": ["Pd by 2.14 Å, to 0.66 Å from the nearest site, which is Al's"], "swelling of the crystal at a fixed number of sites, Å³, from the stress": -2.1, "Bader charge, e": -1.81, "host atoms' median Bader charges, e": {"Pd": -2.7}}, "search": {"starts": 9, "of which ended in this form": 1, "next lowest ends, in r²SCAN": [{"eV higher, in the large cell": 0.47, "nearest atoms": {"Al": 3, "Pd": 1}, "shortest distance, Å": 1.82}]}, "doubts": ["Some of these results are doubtful; see the notes after them."], "notes_on_the_results": {"doubts": ["A host atom has moved 2.14 Å from its site, so the method is less reliable for it.", "In r²SCAN it lies 0.3 eV above two separate defects, O as an extra atom that has pushed Pd off its site and a vacancy on the Al site 1a, so it's probably only metastable against parting into those."]}}, {"defect": "O at a vacancy of Pd, near Pd on the Al site 2d", "the added resistivity in the dilute limit, in µΩ·cm per at.%, as a mean over directions": {"r²SCAN": 28.8, "PBEsol": 28.1, "RPBE": 27.8, "LAK": 29.1}, "the methods' range, as % of their mean": 5, "its energy less that of O beside a vacancy on the Al site 2d, which has the same atoms, eV": {"r²SCAN": -0.56, "PBEsol": -0.69, "RPBE": -0.52}, "that resistivity along each axis, in r²SCAN": {"a": 23.9, "c": 38.4}, "that resistivity from the small cell, in r²SCAN": {"relaxed": 29.1}, "the relaxed defect, in r²SCAN": {"nearest atoms' distances from it, Å (and those of their sites in the perfect crystal)": ["1 Al at 1.89 (1.89)", "1 Al at 1.96 (2.24)", "2 Al at 2.01 (2.11)"], "largest move of a host atom, Å": 2.42, "distance from the site's middle, Å": 3.52, "its distance from the nearest site, which is Pd's, Å": 1.46, "host atoms that moved over 1 Å": ["Pd by 2.42 Å, to 0.24 Å from the nearest site, which is Al's"], "swelling of the crystal at a fixed number of sites, Å³, from the stress": -6.1, "Bader charge, e": -1.86, "host atoms' median Bader charges, e": {"Pd": -2.7}}, "search": {"starts": 13, "of which ended in this form": 1, "next lowest ends, in r²SCAN": [{"eV higher, in the large cell": 0.04, "nearest atoms": {"Al": 3}, "shortest distance, Å": 1.79}, {"eV higher, in the large cell": 0.15, "nearest atoms": {"Al": 3}, "shortest distance, Å": 1.78}, {"eV higher, in the large cell": 0.57, "nearest atoms": {"Al": 3, "Pd": 1}, "shortest distance, Å": 1.87}]}}], "where it sits": {"about": "Each place's energy over the lowest one's, in eV, with any host atom that it replaces returned to the crystal. Vibrations are left out, and this doesn't say how much dissolves. Those of the lower pairs that have a displaced host atom are left out of all this, and can be the lowest near a bound. The energies depend on the host's chemical potentials, and are given at the two outer bounds, where one of its own point defects costs nothing. A compound that forms a second phase first can stop an eV or more short of either. A functional is left out if those defects lack it, or if in it they would form by themselves. A place that is lowest at both bounds is lowest at any composition, and otherwise these don't settle it.", "at the bound that is rich in Pd": {"as an extra atom that has pushed Pd off its site": {"r²SCAN": 0.0, "PBEsol": 0.0, "RPBE": 0.0}, "beside a vacancy on the Al site 1a": {"r²SCAN": 2.19, "PBEsol": 2.38, "RPBE": 2.02}, "beside a vacancy on the Al site 2d": {"r²SCAN": 1.98, "PBEsol": 2.12, "RPBE": 1.81}, "bound to a vacancy on the Pd site": {"r²SCAN": 0.43, "PBEsol": 0.41, "RPBE": 0.39}}, "at the bound that is rich in Al": {"as an extra atom that has pushed Pd off its site": {"r²SCAN": 0.63, "PBEsol": 0.49, "RPBE": 0.49}, "beside a vacancy on the Al site 1a": {"r²SCAN": 3.52, "PBEsol": 3.48, "RPBE": 3.09}, "beside a vacancy on the Al site 2d": {"r²SCAN": 3.31, "PBEsol": 3.22, "RPBE": 2.88}, "bound to a vacancy on the Pd site": {"r²SCAN": 0.0, "PBEsol": 0.0, "RPBE": 0.0}}, "halfway between those": {"as an extra atom that has pushed Pd off its site": {"r²SCAN": 0.1, "PBEsol": 0.04, "RPBE": 0.05}, "beside a vacancy on the Al site 1a": {"r²SCAN": 2.64, "PBEsol": 2.72, "RPBE": 2.36}, "beside a vacancy on the Al site 2d": {"r²SCAN": 2.43, "PBEsol": 2.46, "RPBE": 2.15}, "bound to a vacancy on the Pd site": {"r²SCAN": 0.0, "PBEsol": 0.0, "RPBE": 0.0}}}, "series": ["The resistivity of O between the sites in conductors for wiring", "The resistivity of foreign atoms between the sites of Pd2Al3", "The resistivity of O in place of an atom in conductors for wiring", "The resistivity of foreign atoms on the Al site 1a of Pd2Al3", "The resistivity of foreign atoms on the Al site 2d of Pd2Al3", "The resistivity of foreign atoms on the Pd site of Pd2Al3", "The resistivity of O paired with a vacancy or a displaced atom in conductors for wiring"], "structures, in r²SCAN": {"crystal": {"primitive vectors, Å": [[4.218, 0.0, 0.0], [-2.109, 3.6529, 0.0], [0.0, 0.0, 5.1626]], "atoms, Å": ["Al 0 0 0", "Al 0 2.4353 3.3336", "Al 2.109 1.2176 1.829", "Pd 0 2.4353 0.8108", "Pd 2.109 1.2176 4.3517"], "supercell, in primitive vectors": [[0, 0, -3], [4, 2, -1], [-2, -4, -1]]}, "O as an extra atom that has pushed Pd off its site": {"place in the crystal, Å": [-10.113, 5.178, 12.07], "nearest atoms, from there": ["O 0 0 0", "Al -0.431 0.763 1.571", "Al 1.794 -0.399 0.124", "Al -0.395 -1.154 -1.421", "Al -2.78 -0.404 0.09", "Pd 1.745 -0.337 -2.617", "Pd 1.717 -0.321 2.661", "Al 1.664 2.097 -1.932", "Pd 1.672 -2.728 -0.954", "Pd -2.568 2.126 0.886", "Al -0.426 3.473 0.04", "Pd -2.543 -0.321 -2.545", "Al 1.692 -2.768 1.599", "Al -0.42 0.874 -3.497", "Pd -2.561 -0.293 2.591", "Al -2.448 2.068 -1.798", "Pd -2.492 -2.69 -0.931", "Al -0.426 -1.541 3.435", "Pd 3.735 0.918 -0.928", "Al -0.415 -3.952 0.076", "Al -2.529 -2.759 1.598", "Pd -0.439 3.274 2.536", "Al 3.792 0.921 1.6", "Pd -0.418 3.342 -2.551", "Al 1.686 2.112 3.39", "Pd -0.424 0.889 4.23", "Al 3.804 -1.538 -1.773"]}, "O beside a vacancy on the Al site 1a": {"place in the crystal, Å": [0.0, 0.0, 0.0], "nearest atoms, from there": ["O -1.063 0.614 -2.146", "Pd 2.093 -1.209 0.808", "Pd -0.002 2.419 0.806", "Pd -2.096 -1.208 0.806", "Pd 2.167 1.214 -0.816", "Pd 0.032 -2.484 -0.816", "Pd -2.309 1.333 -0.558", "Al 0.049 2.125 -1.828", "Al -1.816 -1.105 -1.828", "Al 2.066 1.195 1.798", "Al -0.002 -2.387 1.798", "Al 2.062 -1.191 -1.811", "Al -2.081 1.202 1.888", "Al 2.099 -1.212 3.323", "Al 0.004 2.432 3.331", "Al -2.104 -1.22 3.331", "Al 2.159 1.212 -3.354", "Al 0.03 -2.476 -3.354", "Al 2.095 3.617 0.004", "Al -2.085 -3.623 0.004", "Al 2.118 -3.648 0.015", "Al 4.218 -0.01 0.015", "Al -4.258 -0.007 0.059", "Al -2.122 3.691 0.059", "Al -2.115 1.221 -3.497", "Pd -0.014 4.841 -0.826", "Pd -4.2 -2.409 -0.826"]}, "O beside a vacancy on the Al site 2d": {"place in the crystal, Å": [0.0, 2.435, 3.334], "nearest atoms, from there": ["O 1.305 0.753 -1.484", "Pd 0.011 0.006 2.62", "Al 2.054 -0.962 -1.393", "Al 0.194 2.26 -1.393", "Pd -2.145 -1.239 1.003", "Pd 2.192 -1.26 1.071", "Pd 0.005 2.528 1.071", "Pd -0.231 -0.133 -2.749", "Al -2.16 -1.247 -1.504", "Al 0.011 -2.382 1.732", "Al -2.057 1.2 1.732", "Al 2.082 1.202 1.743", "Al 2.09 1.207 -3.186", "Al 2.102 -3.602 -0.006", "Al -2.068 3.621 -0.006", "Al -0.021 -2.489 -3.374", "Al -2.166 1.226 -3.374", "Al -4.214 -0.004 -0.009", "Al -2.11 -3.648 -0.009", "Al 2.13 3.7 0.013", "Al 4.269 -0.005 0.013", "Al -2.089 -1.206 3.632", "Al 2.101 -1.209 3.661", "Al 0.003 2.424 3.661", "Pd 2.11 -1.21 -4.114", "Pd 0.007 2.432 -4.114"]}, "O bound to a vacancy on the Pd site": {"place in the crystal, Å": [0.0, 2.435, 0.811], "nearest atoms, from there": ["O 0 -0.637 1.079", "Al 1.803 -1.232 0.985", "Al -1.803 -1.232 0.985", "Al 0 0.001 -2.565", "Al 2.079 1.207 -0.967", "Al -2.079 1.207 -0.967", "Al 0 -2.459 -1.1", "Al 0 0.022 2.734", "Al 0 2.661 1.016", "Pd 0 2.43 -1.589", "Pd 2.116 -1.232 -1.631", "Pd -2.116 -1.232 -1.631", "Pd -4.119 0.008 0.013", "Pd 4.119 0.008 0.013", "Pd 2.062 -3.624 -0.011", "Pd -2.062 -3.624 -0.011", "Pd 2.111 3.635 -0.003", "Pd -2.111 3.635 -0.003", "Pd 0 2.417 3.495", "Pd 2.116 -1.217 3.56", "Pd -2.116 -1.217 3.56", "Al 0 2.427 -4.127", "Al 2.099 -1.211 -4.143", "Al -2.099 -1.211 -4.143", "Al -4.154 -0.016 2.512", "Al 4.154 -0.016 2.512"]}, "O at a vacancy of Pd, near Pd on the Al site 1a": {"place of the site that lost its atom, Å": [0.0, 0.0, 0.0], "nearest atoms, from there": ["Pd 0.28 0.141 -0.58", "Pd -2.059 -1.192 0.803", "Pd -0.008 2.473 0.829", "Pd 2.144 -1.259 0.823", "Pd -2.194 1.263 -0.816", "Pd -0.029 -2.557 -0.822", "Al 2.07 1.171 1.707", "Al -2.007 -1.154 -1.798", "Al -0.11 2.408 -1.774", "Al 0.016 -2.398 1.807", "Al -2.071 1.21 1.812", "Al 1.981 -1.433 -1.82", "O 3.094 1.142 -1.795", "Al 3.874 0.214 -0.364", "Al -2.09 -1.208 3.326", "Al 2.106 -1.208 3.324", "Al 0.016 2.424 3.329", "Al 2.159 1.123 -3.329", "Al -2.152 1.223 -3.337", "Al -0.056 -2.499 -3.357", "Al 2.111 3.623 0.184", "Al -4.211 0.002 0.017", "Al -2.114 -3.656 0.029", "Al -2.128 3.668 0.019", "Al 2.109 -3.685 0.053", "Pd 4.191 -2.372 -0.831", "Pd 0.066 2.397 -4.269", "Pd 4.253 2.462 0.856", "Al 4.341 2.491 -1.887", "Pd 6.295 1.219 -0.794", "Pd 4.268 2.473 -4.421"]}, "O at a vacancy of Pd, near Pd on the Al site 2d": {"place of the site that lost its atom, Å": [0.0, 2.435, 3.334], "nearest atoms, from there": ["Pd -0.211 -0.122 0.003", "Pd -0.013 -0.008 -2.675", "Al 1.955 -1.151 -1.447", "Al -0.02 2.268 -1.447", "Pd 2.163 -1.248 1.061", "Pd 0 2.497 1.061", "Pd 0.027 0.016 2.715", "Al -2.032 -1.173 -1.446", "Al -0.091 -2.292 1.699", "Al -2.031 1.067 1.699", "Al 2.079 1.2 1.738", "O -3.047 -1.759 0.039", "Al 2.106 1.216 -3.349", "Al -0.005 -2.447 -3.367", "Al -2.121 1.219 -3.367", "Al 2.084 3.644 -0.001", "Al 4.197 -0.017 -0.001", "Al 2.116 -3.635 0.003", "Al -2.089 3.65 0.003", "Al -4.221 -0.135 -0.018", "Al -2.227 -3.588 -0.018", "Al -2.109 -1.218 3.584", "Al 2.104 -1.212 3.675", "Al 0.002 2.429 3.675", "Pd 2.125 -1.23 -4.15", "Pd -0.003 2.455 -4.15", "Pd -2.144 -1.238 -4.159", "Pd -4.21 0.013 -2.527", "Pd -2.094 -3.652 -2.527", "Al -4.017 -2.319 1.652", "Pd -4.213 0.016 2.632", "Pd -2.093 -3.657 2.632"]}}, "run_times": ["r²SCAN relaxation of the perfect crystal in our DFT code (5 atoms): 21 s on 8 vCPUs (AMD EPYC).", "r²SCAN relaxations from several starts, without symmetry, in our DFT code, 10 runs (90 to 91 atoms): 382 to 9,002 s each on 16 vCPUs (AMD EPYC, AMD EPYC 9R45, Intel Xeon).", "r²SCAN relaxation in our DFT code, 13 runs (180 to 181 atoms): 231 to 1,485 s each on 16 vCPUs (AMD EPYC, Intel Xeon, Intel Xeon 6975P-C).", "r²SCAN search for lower electronic states in our DFT code, 6 runs (90 to 91 atoms): 362 to 1,093 s each on 16 vCPUs (AMD EPYC, Intel Xeon, Intel Xeon 6975P-C).", "PBEsol stresses of the perfect crystal, for its volume, in our DFT code (5 atoms): 26 s on 8 vCPUs (AMD EPYC).", "PBEsol search for lower electronic states in our DFT code, 6 runs (90 to 91 atoms): 143 to 1,156 s each on 16 vCPUs (AMD EPYC, AMD EPYC 9755, AMD EPYC 9R45, Intel Xeon).", "RPBE stresses of the perfect crystal, for its volume, in our DFT code (5 atoms): 28 s on 8 vCPUs (AMD EPYC).", "RPBE search for lower electronic states in our DFT code, 6 runs (90 to 91 atoms): 181 to 595 s each on 16 vCPUs (AMD EPYC, Intel Xeon, Intel Xeon Platinum 8259CL).", "r²SCAN residual resistivity in our DFT code, 15 runs (90 to 181 atoms): 89 to 947 s each on 16 vCPUs (AMD EPYC, AMD EPYC 9755, Intel Xeon, Intel Xeon 6975P-C, Intel Xeon Platinum 8488C).", "PBEsol residual resistivity in our DFT code, 6 runs (180 to 181 atoms): 343 to 716 s each on 16 vCPUs (AMD EPYC 9755, Intel Xeon, Intel Xeon Platinum 8488C).", "RPBE residual resistivity in our DFT code, 6 runs (180 to 181 atoms): 226 to 621 s each on 16 vCPUs (AMD EPYC, AMD EPYC 9755, Intel Xeon).", "LAK stresses of the perfect crystal, for its volume, in our DFT code (5 atoms): 34 s on 8 vCPUs (Intel Xeon).", "LAK residual resistivity in our DFT code, in which at least one calculation stopped for want of memory, 2 runs: 526 to 794 s each on 16 vCPUs (Intel Xeon).", "LAK residual resistivity in our DFT code, 2 runs (180 to 181 atoms): 29 to 42 s each on one H100.", "r²SCAN single point on the perfect supercell in our DFT code, 2 runs (90 to 180 atoms): 27 to 42 s each on 16 vCPUs (AMD EPYC).", "PBEsol single point on the perfect supercell in our DFT code (180 atoms): 31 s on 16 vCPUs (AMD EPYC).", "RPBE single point on the perfect supercell in our DFT code (180 atoms): 48 s on 16 vCPUs (AMD EPYC).", "r²SCAN stresses of the perfect crystal, for its volume, in our DFT code (5 atoms): 53 s on 8 vCPUs (Intel Xeon).", "LAK residual resistivity in our DFT code, 4 runs (180 atoms): 333 to 889 s each on 16 vCPUs (AMD EPYC, AMD EPYC 9R45, Intel Xeon 6975P-C)."]}